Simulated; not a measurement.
{"formula": "NaCuCrTe3", "space_group": "P2_1/m", "property": "relaxed structure and formation energy", "method": {"name": "r²SCAN+rVV10", "program": "dft"}, "notes": ["A learned potential took the relaxation's first steps, and DFT finished it. No distortion of lower symmetry was looked for, except any that an order of spins or orbitals brings, so the crystal may be unstable against one.", "The values with spin–orbit coupling rest on a further run, with no atom moved and the spins started along c. All the others leave it out.", "The hull is built from a list of measured and predicted phases of these elements, in the same method. Most of those were relaxed by a learned potential and then loosely by DFT, which in a few left the potential's cell as it was.", "In our tests the cohesive energies of 22 transition metals missed by 0.4 eV per atom on average, and a compound carries its elements' errors in proportion.", "The states at the Fermi level are averaged over about 0.1 eV.", "A label such as Te1 counts that element's sites, in the structure's order.", "The formation energy is relative to bcc Na, fcc Cu, antiferromagnetic bcc Cr and trigonal Te.", "Our list of phases has no other structure of this formula, so none was compared.", "r²SCAN+rVV10 can give a metal moments that are too large, or that the real one lacks, and can choose the wrong order."], "caution": "Some of these results are doubtful; see the notes after them.", "values": {"formation_energy_eV_per_atom": -0.504, "energy_above_hull_meV_per_atom": 24, "cohesive_energy_eV_per_atom": 3.26, "band_gap_eV": 0.0, "states_at_fermi_level_per_eV_per_atom": 0.28, "unenhanced_sommerfeld_coefficient_mJ_per_K2_per_mol_of_atoms": 0.67, "density_g_per_cm3": 5.75, "volume_Å3_per_atom": 25.07, "magnetic_order": "ferromagnetic", "kind_of_order_is_decided_in_this_method": false, "net_moment_μB_per_formula_unit": 2.71, "formation_energy_with_spin_orbit_eV_per_atom": -0.502, "band_gap_with_spin_orbit_eV": 0.0, "states_at_fermi_level_with_spin_orbit_per_eV_per_atom": 0.3, "dimensions_of_bonding": 3, "is_polar": false, "nearest_neighbours_Å": {"Cu–Te": 2.58, "Cr–Te": 2.73, "Na–Te": 3.23}, "neighbours": {"Na": "7 Te (4 at 3.23, 2 at 3.28 and 1 at 3.55 Å)", "Cu": "4 Te (1 at 2.58, 2 at 2.60 and 1 at 2.61 Å) and 2 Cu at 2.62 Å [CuTe₄ tetrahedron, angles 98 to 120°]", "Cr": "6 Te (2 at 2.73, 3 at 2.74 and 1 at 2.75 Å) [CrTe₆ octahedron, angles 87 to 99°]", "Te1": "1 Cu at 2.58 Å, 2 Cr at 2.73 Å and 3 Na (2 at 3.23 and 1 at 3.55 Å)", "Te2": "3 Cr at 2.74 Å and 2 Na at 3.23 Å", "Te3": "3 Cu (2 at 2.60 and 1 at 2.61 Å), 1 Cr at 2.75 Å and 2 Na at 3.28 Å"}, "shortest_distances_of_other_pairs_Å": {"Cu–Cr": 3.31, "Na–Cu": 3.7, "Na–Na": 3.92, "Cr–Cr": 3.92}, "lowest_mixture_of_other_formulas": [{"formula": "NaCrTe2", "space_group": "P-3m1", "share_of_atoms": 0.615, "formation_energy_eV_per_atom": -0.754, "structure_is_from": "OQMD"}, {"formula": "Cu5Te4", "space_group": "Pmm2", "share_of_atoms": 0.288, "formation_energy_eV_per_atom": -0.076, "structure_is_from": "our own calculations"}, {"formula": "NaTe3", "space_group": "P-3c1", "share_of_atoms": 0.051, "formation_energy_eV_per_atom": -0.471, "structure_is_from": "the Materials Project"}, {"formula": "CuCr2Te4", "space_group": "Fd-3m", "share_of_atoms": 0.045, "formation_energy_eV_per_atom": -0.391, "structure_is_from": "the Materials Project"}], "energy_above_that_mixture_meV_per_atom": 24}, "structure": {"cell": {"a": 8.466, "b": 3.922, "c": 9.576, "beta": 108.86}, "sites": [["Na", "2e", 0.2072, 0.25, 0.256], ["Cu", "2e", 0.0731, 0.25, 0.588], ["Cr", "2e", 0.6753, 0.25, 0.1572], ["Te", "2e", 0.1104, 0.25, 0.8663], ["Te", "2e", 0.5546, 0.25, 0.8545], ["Te", "2e", 0.7496, 0.25, 0.4591]], "relaxed_in": "r²SCAN+rVV10", "before_relaxation": {"source": "a calculated one from the Alexandria database", "space_group": "P2_1/m", "cell": {"a": 8.529, "b": 3.941, "c": 9.761, "beta": 110.06}, "sites": [["Na", "2e", 0.2172, 0.25, 0.2622], ["Cu", "2e", 0.0749, 0.25, 0.5937], ["Cr", "2e", 0.6819, 0.25, 0.1614], ["Te", "2e", 0.1104, 0.25, 0.8679], ["Te", "2e", 0.5502, 0.25, 0.8608], ["Te", "2e", 0.748, 0.25, 0.4557]]}}, "notes_on_the_results": {"notes": ["Through its 7 Te, Na shares faces with 2 Na, edges with 2 Na, 3 Cu and 4 Cr, and corners with 3 Cu and 6 Cr. Through its 4 Te, Cu shares edges with 3 Na, 2 Cu and 2 Cr, and corners with 3 Na, 2 Cu (Cu–Te–Cu 98°) and 1 Cr. Through its 6 Te, Cr shares edges with 4 Na, 2 Cu and 4 Cr, and corners with 6 Na and 1 Cu.", "The magnetic order is undecided, since the lowest states are too close to rank with confidence.", "Its electrons could fill whole bands, but these overlap the next by at least 1.45 eV."], "on_the_method": {"known_error": "On compounds with a large volume per atom in our tests, it missed measured formation enthalpies by 0.06 eV per atom and volumes by 1.7% on average. Its competing phases and elements may have used any of our builds. Put on one zero, their energies agreed within 0.13 meV per atom in nine of ten, but about one magnetic run in fifty ended in another state."}}, "run_times": {"relaxation_and_ground_state": ["The learned potential PET-OMat, first guess at the structure, which DFT may not use (12 atoms): 16 s on 4 vCPUs (AMD EPYC).", "r²SCAN+rVV10 single point (12 atoms, 36 k-points, spin-polarised): 30 s on 4 vCPUs (Intel Xeon).", "r²SCAN+rVV10 single point, 15 runs (spin-polarised): from 16 s (12 atoms, 120 k-points, light settings) to 2.3 min (48 atoms, 42 k-points, light settings) on 16 vCPUs, summing to 10 min.", "r²SCAN+rVV10 relaxation (12 atoms, 140 k-points, spin-polarised, 6 steps): 21 s on 16 vCPUs (AMD EPYC).", "r²SCAN+rVV10 single point with band energies (12 atoms, 320 k-points, bands at 234 k-points, spin-polarised): 95 s on 16 vCPUs (Intel Xeon).", "r²SCAN+rVV10 single point with density of states (12 atoms, 70 k-points, 560-point k-mesh for the density of states, spin-polarised): 41 s on 16 vCPUs (Intel Xeon).", "r²SCAN+rVV10+SOC single point with density of states (12 atoms, 70 k-points, 560-point k-mesh for the density of states): 2.2 min on 16 vCPUs (Intel Xeon).", "Together these used 4.1 vCPU-hours."]}}